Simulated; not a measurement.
{"formula": "LaPdCuAs2", "space_group": "I-4m2", "property": "band gap", "method": {"name": "HSE06, without phonons or spin–orbit coupling", "program": "dft", "known_error": "In our tests HSE06 closed several narrow gaps, of up to 0.3 eV, and an optical one of 0.75 eV. A zero can also be false where the real crystal has a lower symmetry."}, "values": {"band_gap_eV": 0.0}, "structure": {"cell": {"a": 4.165, "c": 11.073}, "sites": [["La", "2a", 0, 0, 0], ["Pd", "2c", 0, 0.5, 0.25], ["Cu", "2d", 0, 0.5, 0.75], ["As", "4e", 0, 0, 0.376]], "relaxed_in": "r²SCAN", "starting_structure": "a calculated one from the Alexandria database"}, "ground_state": {"method": "r²SCAN", "program": "dft", "energy_above_hull_meV_per_atom": 58, "band_gap_eV": 0.0, "magnetic_order": "none"}, "run_times": {"this_property": ["HSE06 single point with band energies (5 atoms, 147 k-points, bands at 8 k-points): 17 s on 16 vCPUs (AMD EPYC)."]}}